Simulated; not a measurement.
{"material": "P4₂/mnm IrO₂(110) on Pnma IrGe(101)", "family": "joints between two conductors", "design": {"substrate": "IrGe", "film": "IrO2", "fit": 1}, "method": "One abrupt interface between two stoichiometric slabs in vacuum, at 0 K, with the film strained to the substrate. Indices are on the axes of each space group's standard setting. Each crystal was relaxed beforehand in r²SCAN+rVV10 in VASP. The learned potential PET-MAD ranked its faces and endings, and with D3 chose the arrangement, and but for magnetic metals and some other magnets set the film's thinning and inner displacements and each slab's far face, which DFT holds as they are. r²SCAN+rVV10 in our DFT code (PAW, 480 eV, dipole correction) relaxed up to 6 Å on each side of the interface, and the same atoms of each slab alone, for up to three pairs of endings. The values are those of the pair with the highest work of separation less the cost of its two cuts, which is the potential's less what the bare slabs gain in DFT.", "check_against_measurements": {"summary": "The works were compared with published values for 30 pairs. The 6 pairs of solid elements, whose values rest on estimated surface energies, were 0.27 J/m² off (root mean square), but the 24 of a metal on a carbide, nitride or boride, mostly measured as liquid drops and then raised by 28% (the median by which the solid metals' calculated surface energies exceed their liquids' measured surface tensions), were 1.3 J/m² too high on average, and their differences hardly beat predicting none (1.15 against 1.26 J/m²). The work functions of 41 faces, nearly all of elements, were 0.31 eV off, and 0.11 eV too low on average. Works between other compounds, and the distance, are unchecked. About a fifth of the library was added after this comparison: most of its magnets, ordered alloys and semimetals, every crystal of over 24 atoms, and those with Pr, Nd or a noble gas.", "properties": {"work of separation": {"bar": "missed, with an error in a change of 1.18 J/m², against a bar of 0.45 and 1.44 for predicting no change", "least_change_taken_as_resolved": "1.45 J/m²"}, "contact potential": {"bar": "missed, with an error in a change of 0.41 eV, against a bar of 0.30 and 0.82 for predicting no change", "least_change_taken_as_resolved": "0.45 eV"}}}, "warnings": ["Nothing tests how far the two crystals would react in time, or whether this interface could be grown. Other faces, endings or oxygen contents can give very different values."], "substrate": {"formula": "IrGe", "space_group": "Pnma", "lattice_lengths_A": [5.56, 3.551, 6.255], "face": "(101)", "cells_in_the_ending": 1, "outer_planes_before_relaxing": "Ge, Ir₂Ge at 0.7 Å, Ir₂Ge at 2.5 Å", "on_the_relaxed_bare_face": "each element's outermost atom lies at a depth of 0.0 Å for Ge and 0.7 Å for Ir", "bare_work_function_eV": 5.04}, "film": {"formula": "IrO2", "space_group": "P4_2/mnm", "lattice_lengths_A": [4.47, 4.47, 3.159], "face": "(110)", "cells_in_the_ending": 1, "outer_planes_before_relaxing": "O, Ir₂O₂ at 1.2 Å, O at 2.4 Å", "on_the_relaxed_bare_face": "each element's outermost atom lies at a depth of 0.0 Å for O and 1.2 Å for Ir", "note": "The lattice lengths are the unstrained crystal's, and the bare levels the strained film's.", "bare_work_function_eV": 6.0}, "fit": "3 cells of IrO₂(110) on 2 of IrGe(101), with [1-1-1] along [010], in 59.4 Å² and 120 atoms; the film is strained by +4.0% and −4.6% in the plane and +1.1% along its normal", "values": {"work_of_separation_J_per_m2": 2.29, "shortest_distance_across_A": 1.85, "contact_potential_eV": 0.97}, "standard_errors": {}, "definitions": {"work_of_separation_J_per_m2": "The energy to part the interface into two relaxed slabs, with the film still strained.", "shortest_distance_across_A": "The shortest distance between an atom of the substrate and one of the film.", "contact_potential_eV": "The film's work function less the substrate's, on the bare faces that join."}, "search": ["the learned potential PET-MAD, with D3's dispersion, relaxed 32 placings, and has a work of separation of 2.11 J/m² for this one", "IrGe ends, before relaxing and in one cell of its face, in Ge, Ir₂Ge at 0.7 Å, Ir₂Ge at 2.5 Å", "IrO₂ ends, before relaxing and in one cell of its face, in O, Ir₂O₂ at 1.2 Å, O at 2.4 Å"], "other_endings": [], "bonding": "shortest distance across 1.85 Å (O–Ge, the film's atom first); contacts within 1.17 times their covalent radii and 0.7 Å of both atoms' shortest: O–Ge 5.0 per nm² at 1.85–1.96 Å, O–Ir 3.4 per nm² at 2.06–2.26 Å, Ir–Ge 3.4 per nm² at 2.47–2.68 Å, Ir–Ir 3.4 per nm² at 2.78–2.96 Å", "structure": {"cell_A": [[-7.102, 0.0, 0.0], [-3.551, -8.368, 0.0], [0.0, 0.0, 38.4]], "symbols": "Ge Ge Ir Ir Ir Ir Ge Ge Ge Ge Ir Ir Ir Ir Ge Ge Ge Ge Ir Ir Ir Ir Ge Ge Ge Ge Ir Ir Ir Ir Ge Ge Ge Ge Ir Ir Ir Ir Ge Ge Ge Ge Ir Ir Ir Ir Ge Ge O Ir Ir O O O O Ir Ir O O O O Ir Ir O O O O Ir Ir O O O O Ir Ir O O O O Ir Ir O O O O Ir Ir O O O O Ir Ir O O O O Ir Ir O O O O Ir Ir O O O O Ir Ir O O O O Ir Ir O O O", "substrate_atoms": 48, "positions_from_the_learned_potential_A": [[-6.22, -4.24, 6.94], [-6.22, -7.81, 7.47], [-4.45, -6.0, 7.63], [-6.22, -1.89, 7.79], [-4.44, -0.0, 9.28], [-6.22, -4.26, 9.38], [-4.44, -2.5, 9.38], [-4.44, -5.99, 10.08], [-6.22, -8.09, 11.0], [-6.21, -3.18, 11.66], [-4.44, -1.46, 11.74], [-6.21, -5.67, 11.78], [-4.49, -3.67, 13.55], [-6.15, -7.94, 13.47], [-4.44, -6.14, 13.6], [-4.44, -1.19, 14.25], [-6.26, -3.31, 15.19], [-6.2, -6.88, 15.75], [-4.52, -5.15, 16.02], [-6.26, -0.9, 16.02], [-5.3, -7.33, 18.14], [-6.45, -3.14, 17.7], [-4.38, -1.74, 17.59], [-4.89, -4.94, 18.41], [-2.67, -4.24, 6.94], [-9.77, -7.81, 7.47], [-8.0, -6.0, 7.63], [-2.67, -1.89, 7.79], [-0.89, -0.0, 9.28], [-2.67, -4.26, 9.38], [-7.99, -2.5, 9.38], [-7.99, -5.99, 10.08], [-9.77, -8.09, 11.0], [-2.66, -3.18, 11.66], [-0.89, -1.46, 11.74], [-2.66, -5.67, 11.78], [-7.96, -3.69, 13.43], [-9.81, -7.9, 13.51], [-7.99, -6.25, 13.53], [-0.87, -1.29, 14.24], [-2.65, -3.38, 15.09], [-9.84, -6.79, 15.88], [-7.96, -5.17, 15.71], [-2.61, -0.95, 15.97], [-8.01, -7.35, 17.49], [-2.37, -3.32, 17.45], [-0.94, -1.28, 17.94], [-7.8, -5.05, 18.2], [-5.93, -5.94, 31.46], [-8.89, -7.33, 30.17], [-5.34, -7.33, 30.27], [-7.13, -8.21, 30.31], [-5.92, -0.88, 30.31], [-5.93, -5.94, 28.97], [-8.92, -7.35, 28.26], [-5.94, -5.95, 27.02], [-4.76, -0.37, 27.02], [-6.54, -1.24, 27.02], [-6.53, -7.86, 27.03], [-8.9, -7.34, 25.75], [-5.94, -5.95, 25.06], [-8.9, -7.33, 23.81], [-5.36, -7.35, 23.78], [-7.14, -8.21, 23.81], [-5.93, -0.89, 23.77], [-6.01, -5.95, 22.52], [-8.86, -7.29, 21.88], [-5.83, -6.0, 20.49], [-4.74, -0.34, 20.66], [-6.51, -1.21, 20.57], [-6.51, -7.87, 20.65], [-8.95, -7.46, 19.3], [-1.2, -0.36, 31.46], [-4.15, -1.75, 30.17], [-7.7, -1.75, 30.27], [-2.39, -2.63, 30.31], [-4.73, -3.67, 30.31], [-1.2, -0.36, 28.97], [-4.18, -1.77, 28.26], [-1.21, -0.37, 27.02], [-3.57, -3.16, 27.02], [-5.36, -4.03, 27.02], [-1.79, -2.29, 27.03], [-4.17, -1.77, 25.75], [-1.2, -0.37, 25.06], [-4.16, -1.76, 23.82], [-7.71, -1.77, 23.78], [-2.39, -2.64, 23.82], [-4.75, -3.68, 23.78], [-1.23, -0.4, 22.51], [-4.08, -1.74, 21.89], [-1.19, -0.35, 20.42], [-3.49, -3.13, 20.64], [-5.26, -4.02, 20.69], [-1.7, -2.29, 20.43], [-4.08, -1.67, 19.41], [-7.11, -3.15, 31.46], [-2.97, -4.54, 30.17], [-6.52, -4.54, 30.27], [-8.31, -5.42, 30.31], [-3.55, -6.46, 30.31], [-7.12, -3.15, 28.97], [-3.0, -4.56, 28.26], [-7.13, -3.16, 27.02], [-9.49, -5.95, 27.02], [-4.17, -6.82, 27.02], [-7.71, -5.07, 27.03], [-2.98, -4.56, 25.75], [-7.12, -3.16, 25.06], [-2.98, -4.55, 23.8], [-6.53, -4.55, 23.78], [-8.31, -5.42, 23.83], [-3.57, -6.47, 23.79], [-7.16, -3.18, 22.52], [-2.89, -4.54, 21.85], [-7.01, -3.13, 20.45], [-9.5, -5.97, 20.57], [-4.12, -6.87, 20.85], [-7.69, -5.08, 20.15], [-3.14, -4.53, 19.2]], "relaxed_positions_A": [[-6.22, -4.24, 6.94], [-6.22, -7.81, 7.47], [-4.45, -6.0, 7.63], [-6.22, -1.89, 7.79], [-4.44, -0.0, 9.28], [-6.22, -4.26, 9.38], [-4.44, -2.5, 9.38], [-4.44, -5.99, 10.08], [-6.22, -8.09, 11.0], [-6.21, -3.18, 11.66], [-4.44, -1.46, 11.74], [-6.21, -5.67, 11.78], [-4.49, -3.71, 13.49], [-6.15, -7.95, 13.5], [-4.45, -6.17, 13.6], [-4.49, -1.24, 14.26], [-6.26, -3.39, 15.19], [-6.2, -7.01, 15.91], [-4.54, -5.13, 15.97], [-6.31, -0.97, 16.02], [-4.6, -7.4, 17.75], [-6.41, -3.22, 17.71], [-4.39, -1.76, 17.57], [-4.86, -5.03, 18.38], [-2.67, -4.24, 6.94], [-9.77, -7.81, 7.47], [-8.0, -6.0, 7.63], [-2.67, -1.89, 7.79], [-0.89, -0.0, 9.28], [-2.67, -4.26, 9.38], [-7.99, -2.5, 9.38], [-7.99, -5.99, 10.08], [-9.77, -8.09, 11.0], [-2.66, -3.18, 11.66], [-0.89, -1.46, 11.74], [-2.66, -5.67, 11.78], [-7.95, -3.73, 13.4], [-9.82, -7.92, 13.51], [-7.98, -6.28, 13.52], [-0.86, -1.33, 14.21], [-2.64, -3.5, 15.06], [-9.89, -6.87, 15.94], [-7.93, -5.25, 15.71], [-2.63, -1.08, 15.89], [-8.06, -7.36, 17.49], [-2.4, -3.4, 17.43], [-0.97, -1.44, 17.91], [-7.78, -5.1, 18.22], [-5.91, -6.0, 31.41], [-8.87, -7.39, 30.12], [-5.32, -7.39, 30.22], [-7.1, -8.27, 30.26], [-5.9, -0.94, 30.27], [-5.91, -6.0, 28.92], [-8.89, -7.41, 28.21], [-5.92, -6.01, 26.98], [-4.74, -0.43, 26.97], [-6.52, -1.31, 26.97], [-6.51, -7.93, 26.98], [-8.88, -7.41, 25.71], [-5.92, -6.01, 25.01], [-8.87, -7.39, 23.77], [-5.33, -7.41, 23.73], [-7.1, -8.28, 23.8], [-5.91, -0.95, 23.73], [-6.04, -6.04, 22.48], [-8.79, -7.34, 21.85], [-5.78, -6.01, 20.46], [-4.67, -0.38, 20.64], [-6.42, -1.25, 20.6], [-6.45, -7.89, 20.47], [-8.97, -7.51, 19.33], [-1.17, -0.42, 31.41], [-4.13, -1.81, 30.12], [-7.68, -1.81, 30.22], [-2.37, -2.69, 30.26], [-4.71, -3.73, 30.27], [-1.18, -0.42, 28.92], [-4.16, -1.83, 28.21], [-1.19, -0.43, 26.98], [-3.55, -3.22, 26.97], [-5.34, -4.09, 26.97], [-1.77, -2.35, 26.98], [-4.15, -1.83, 25.71], [-1.18, -0.43, 25.01], [-4.13, -1.82, 23.78], [-7.69, -1.83, 23.74], [-2.36, -2.71, 23.8], [-4.73, -3.74, 23.73], [-1.23, -0.48, 22.47], [-3.98, -1.76, 21.86], [-1.11, -0.4, 20.38], [-3.44, -3.17, 20.62], [-5.22, -4.04, 20.72], [-1.65, -2.35, 20.4], [-4.04, -1.73, 19.38], [-7.09, -3.21, 31.41], [-2.95, -4.6, 30.12], [-6.5, -4.6, 30.22], [-8.29, -5.48, 30.26], [-3.53, -6.52, 30.27], [-7.1, -3.21, 28.92], [-2.98, -4.62, 28.21], [-7.1, -3.22, 26.98], [-9.47, -6.01, 26.97], [-4.15, -6.88, 26.97], [-7.69, -5.14, 26.98], [-2.96, -4.62, 25.71], [-7.1, -3.22, 25.01], [-2.95, -4.62, 23.76], [-6.51, -4.61, 23.75], [-8.29, -5.49, 23.8], [-3.55, -6.53, 23.74], [-7.16, -3.25, 22.49], [-2.86, -4.6, 21.83], [-6.95, -3.17, 20.44], [-9.47, -6.02, 20.57], [-4.09, -6.91, 20.85], [-7.66, -5.11, 20.14], [-3.13, -4.61, 19.2]], "largest_force_eV_per_A": 0.141}, "run_times": ["structure search with the learned potential PET-MAD and D3 (120 atoms): 384 s on 16 vCPUs (AMD EPYC).", "r²SCAN+rVV10 relaxation of a slab in our DFT code, 3 runs (48 to 120 atoms): 68 to 762 s each on 16 vCPUs (AMD EPYC).", "r²SCAN+rVV10 single point of a slab in our DFT code, 3 runs (48 to 120 atoms): 65 to 234 s each on 16 vCPUs (AMD EPYC)."]}